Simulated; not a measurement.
{"formula": "SiC", "space_group": "F-43m", "property": "point defect", "of": {"defect": "Er on C's site"}, "method": {"name": "r²SCAN supercell at one k-point, searched from several starting structures in PBEsol, corrected for its size, and set against HSE06's band edges, with the energies of the states that are stable or nearly so from a larger supercell of 144 atoms, with the 4f electrons of Er held in the core, as many as Er³⁺ has", "program": "VASP 6.6.1, with our DFT code for the band edges and the permittivity, and pydefect 0.10.1 for the correction", "known_error": "This sort of defect wasn't checked systematically, but donors' levels deeper than 0.1 eV were 0.4 eV from measured ones on average, and anion vacancies' 0.6 eV; any level at which the 4f shell of Er gains or loses an electron is missing, and so is any charge that needs one; formation energies were 0.5 eV off for Schottky and Frenkel pairs, nearly all in halides, and a like calculation of neutral oxygen vacancies was 0.8 eV off; those tests had no larger supercell."}, "notes": ["The remaining notes are on the crystal's structure and ground state.", "The gap in r²SCAN is typically 20 to 30% too narrow, by our tests."], "caution": "Some of these results are doubtful; see the notes after them.", "structure": {"cell": {"a": 4.356}, "sites": [["Si", "4a", 0, 0, 0], ["C", "4c", 0.25, 0.25, 0.25]], "relaxed_in": "r²SCAN", "starting_structure": "a measured one from the Crystallography Open Database"}, "values": {"host_band_gap_eV": 2.23, "stable_charges": [3, 2, 1, 0], "further_charges_may_be_stable": true, "transition_levels": [{"charges": "+3/+2", "above_valence_band_eV": 1.09, "below_conduction_band_eV": 1.14}, {"charges": "+2/+1", "above_valence_band_eV": 1.78, "below_conduction_band_eV": 0.45}, {"charges": "+1/0", "above_valence_band_eV": 1.9, "below_conduction_band_eV": 0.33}], "formation_energy_with_fermi_level_at_valence_band_top_eV": {"+3": 6.6, "+2": 7.69, "+1": 9.47, "0": 11.36, "-1": 14.23}, "formation_energy_with_fermi_level_in_mid_gap_eV": 9.92, "growth_for_these_energies": {"favours_the_defect": "most", "chemical_potentials_from_elements_at_0_K_eV": {"Er": -1.67, "C": -0.47}, "in_equilibrium_with": ["solid ErSi from the Materials Project"]}, "unpaired_electrons_outside_4f_shells": {"+3": 0, "+2": 1, "+1": null, "0": 1}}, "measured": ["Measured on SiC (4H, P63mc): defect level above the valence band 0.75 eV (for Er, donor, DLTS).", "Measured on SiC (6H, P63mc): defect level above the valence band 0.78 eV (for Er, donor, DLTS)."], "ground_state": {"method": "r²SCAN", "program": "our DFT code", "energy_above_hull_meV_per_atom": 0, "magnetic_order": "none"}, "notes_on_the_results": {"notes": ["Charges from +3 to −1 were calculated, in a supercell of 72 atoms whose images lie 9.7 Å apart. There, at one mean-value k-point, away from Γ, VASP relaxed 17 defect structures with PBEsol, and then, with r²SCAN, the best at each charge that the defect held. A relaxation stops, often at its first step in the second functional, once it is predicted to gain under 4 meV more in the first or 8 meV in the second, and that gain is counted. One that runs out of steps may have up to 50 meV left. The size correction (after Kumagai and Oba) uses a static permittivity of 9.8.", "Aligned by the mean electrostatic potential, HSE06's valence-band top lies 0.50 eV below r²SCAN's, and its conduction-band bottom 0.01 eV above r²SCAN's, whose gap is 1.72 eV with the supercell's settings. Unless it is said below, a deep level stays put while those edges move, so its depth changes by that edge's shift.", "With r²SCAN, VASP also relaxed the states that are stable or nearly so in a larger supercell, of 144 atoms whose images lie 12.7 Å apart, and corrected them likewise. That changed their energies by +0.49 eV at +3, +0.51 eV at +2, +0.47 eV at +1 and +0.12 eV at 0. The results include those changes, while the structures and any other state's energy are the first cell's. Counting from the valence-band top, the first cell alone gave (+3/+2) at 1.07 eV; (+2/+1) at 1.82 eV; (+1/0) not settled. A still larger cell might move (+1/0) and the formation energy by up to as much again, either way.", "At a charge of 0, with one unpaired electron and 60% of the atoms' spin on one Er and two Si, it has 5 C at 2.43 to 2.89 Å and 5 Si at 2.48 to 2.78 Å, where C had 4 Si at 1.89 Å and 1 C at 3.08 Å, and lies 0.9 Å off the site, and 2 Si atoms have moved 0.9 Å away from the defect's site. At a charge of +1, it has 5 C at 2.43 to 2.88 Å and 5 Si at 2.48 to 2.78 Å, where C had 4 Si at 1.89 Å and 1 C at 3.08 Å, and lies 0.9 Å off the site, and 2 Si atoms have moved 0.9 to 1.0 Å away from the defect's site. At a charge of +2, with one unpaired electron and 46% of the atoms' spin on one Er, it has 6 Si at 2.46 to 2.86 Å and 4 C at 2.49 to 2.54 Å, where C had 4 Si at 1.89 Å, and lies 1.0 Å off the site, and 2 Si atoms have moved 1.0 Å away from the defect's site. At a charge of +3, it has 6 Si at 2.46 to 2.81 Å and 4 C at 2.49 Å, where C had 4 Si at 1.89 Å, and lies 1.0 Å off the site, and 2 Si atoms have moved 1.0 Å away from the defect's site.", "At a charge of −1 it or the atoms near it can rearrange, but the best such structure that was found misses being stable by 0.64 eV where it comes nearest: it has 3 C at 2.39 to 2.43 Å and 7 Si at 2.44 to 2.86 Å, where C had 4 Si at 1.89 Å, and lies 1.0 Å off the site, and 3 Si atoms have moved 0.6 to 0.7 Å away from the defect's site.", "The spin isn't settled, since in the first supercell, with two unpaired electrons the charge of +1 lies only about 0.14 eV higher than with none. The 4f electrons of Er are held in the core, so any band edge, level or trapping that they would bring is left out. Not every starting structure settled in the search for a distortion that traps an electron at a charge of +1, so a lower state at a charge of 0 may have been missed.", "The supercell's shape and volume were held, and the strain around this Er reaches its images, so the formation energies may be too high or too low.", "The size correction reaches 2.0 eV in the first supercell, so the energy at a charge of +3 is less sure. The charge +1 is stable by only 0.06 eV, which is within this method's error, so it may not be stable at all. No charge more positive than +3 was calculated, though it may reach one, so a level may be missing, and the formation energy too high. Each charge's spin was chosen at a k-point that splits degenerate levels, and in PBEsol unless another came close there, so a higher one may be the true one. Only the nearest neighbours are listed, so longer bonds may be left out.", "The functionals r²SCAN and DD-RSH-CAM agree that this defect can turn positive (a donor level), and that it is stable at a charge of +3, +2, +1 and 0. A level counts here however deep it is, and needn't dope the crystal. Further charges may be stable in each. The defect has no settled list of charges in HSE06. Of the levels that can be compared, (+2/+1) differs most: r²SCAN and DD-RSH-CAM put it 80% and 72% of the way up their gaps, and differ by 8% of the gap. Levels that aren't settled in HSE06 are left out of this comparison, and the functionals may differ more on those. These results aren't independent: each hybrid starts from r²SCAN's structures and spins and tries no other charge, and r²SCAN takes HSE06's band edges.", "Across a series of dopants on C's site in this crystal, r²SCAN, HSE06 and DD-RSH-CAM only partly agree on the trend of the levels that all three give as values. Among 7 dopants, 14 pairs of those levels have the same charges and lie at least 5% of the gap apart in some functional, and all three put 10 of these pairs in the same order. That leaves out any level that one of them doesn't settle, on which they may agree less. On whether a dopant can turn positive, negative, both or neither anywhere in the gap, they agree for 7 of the 7 whose stable charges all three give."]}, "run_times": {"this_property": ["Our DFT code, r²SCAN single point (2 atoms, 432 k-points): 3 s on 4 vCPUs (AMD EPYC).", "Our DFT code, HSE06 single point with band energies (2 atoms, 432 k-points, bands at 1 k-point): 4 s on 16 vCPUs (AMD EPYC).", "Our DFT code, r²SCAN single point with band energies (2 atoms, 10×10×10 k-mesh, bands at 4 k-points): 3 s on 4 vCPUs (AMD EPYC).", "Our DFT code, r²SCAN DFPT Γ-point phonons, permittivity and Born charges with their ground state (2 atoms, 432 k-points, further k-points of its own for the field's response): 5 s on 4 vCPUs (AMD EPYC).", "pydefect, finite-size charge corrections, 23 runs: 1 to 3 s each on 4 vCPUs (AMD EPYC), summing to 52 s.", "Its runs, timed or not, include those on the perfect crystal, and any on an element, but not those behind its hull of competing phases."]}}